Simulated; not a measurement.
{"formula": "MgTiIn2", "space_group": "P4/mmm", "property": "orbital make-up of the electronic states", "method": {"name": "r²SCAN, with Löwdin's projections of the states", "program": "our DFT code", "known_error": "In our tests on 61 crystals, our DFT code and VASP agreed within 0.05 eV on a centre and 1 point on a share nine times in ten, but another choice of orbitals often changes a share by 10 to 60% of itself, and typically moves a centre by 0.1 eV, or by 0.3 for an early metal's d and 0.7 for a metal's p."}, "notes": ["Our DFT code projects the states on free atoms' orbitals, made orthogonal by Löwdin's method, and our own script averages over energy, so counts and shares are approximate.", "A shell's centre is the mean energy of the middle 80% of its filled states, over all its element's atoms, and its marks are the means around their 10% and 90% points. Its count includes its share of the bonds, so a formally empty shell has one too.", "Energies are from the Fermi level, and states are counted down to −17 eV. A shell may have gaps between its marks, so its centre is a mean and needn't be a level. Weight in a distant band can pull a mark far out, and the centre too.", "Densities of states are of both spins, and are converged to about 5%, except beside narrow peaks and in dips. Those at the Fermi level are averaged over about 0.1 eV, so beside a steep edge they take in its tail.", "The rest of the states lies in shells that aren't named, such as most elements' outer s, or in no orbital, as between the atoms. Most metals' empty p shells aren't projected on, so their neighbours' counts and shares take in part of that weight.", "These states are calculated without spin–orbit coupling, which would split In 5p.", "The remaining notes are on the crystal's structure and ground state.", "r²SCAN can give a metal moments that are too large, or that the real one lacks, and can choose the wrong order."], "caution": "The crystal's structure or ground state is in some doubt; see the notes after the results.", "structure": {"cell": {"a": 3.058, "c": 8.869}, "sites": [["Mg", "1a", 0, 0, 0], ["Ti", "1b", 0, 0, 0.5], ["In", "2h", 0.5, 0.5, 0.2604]], "relaxed_in": "r²SCAN", "starting_structure": "a calculated one from the Alexandria database"}, "values": {"filled_shells": {"Ti 3d": {"electrons_per_atom": 2.9, "centre_eV": -1.31, "lower_mark_eV": -3.8, "upper_mark_eV": -0.2}, "In 5s": {"electrons_per_atom": 1.2, "centre_eV": -5.96, "lower_mark_eV": -8.8, "upper_mark_eV": -2.0}, "In 5p": {"electrons_per_atom": 2.7, "centre_eV": -3.12, "lower_mark_eV": -7.1, "upper_mark_eV": -0.7}}, "states_at_the_fermi_level_per_eV_per_atom": 0.52, "mean_states_per_eV_per_atom_in_ranges_from_the_fermi_level": {"−1.5 to 0 eV": 0.58, "−0.3 to 0 eV": 0.56, "0 to 0.3 eV": 0.52, "0 to 1.5 eV": 0.66}, "shares_at_the_fermi_level_percent": {"Ti 3d": 49, "In 5p": 32, "In 5s": 7, "the rest": 11}, "states_at_the_fermi_level_per_eV_per_atom_of_its_element": {"Ti 3d": 1.02, "In 5s": 0.072, "In 5p": 0.34}}, "ground_state": {"method": "r²SCAN", "program": "our DFT code", "energy_above_hull_meV_per_atom": 67, "magnetic_order": "antiferromagnetic"}, "notes_on_the_results": {"notes": ["Within 1.5 eV of the Fermi level the density of states, per eV and atom and averaged over about 0.1 eV, is highest (1.25) at the upper end of that range. Within 1.5 eV of the Fermi level it is lowest (0.40) at +0.35 eV.", "The remaining notes are on the crystal's structure and ground state.", "The crystal lies 67 meV per atom above another structure of this formula, one from Alexandria in space group P4/mmm too but with its atoms arranged differently."]}, "run_times": {"this_property": ["Our DFT code, r²SCAN single point with density of states (8 atoms, 432 k-points, 3,024-point k-mesh for the density of states, spin-polarised): 92 s on 16 vCPUs (Intel Xeon)."]}}